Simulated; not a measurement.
{"formula": "Cd3ZnTe4", "space_group": "P-43m", "property": "piezoelectric response", "method": {"name": "r²SCAN+rVV10, from the Berry phases and stresses of strained cells, the Born charges and the vibrations at Γ, at 0 K, with the response to a field in r²SCAN", "program": "dft", "known_error": "In our tests of r²SCAN on three crystals like wurtzite, d₃₃ was 2 to 20% from the measured one, and a soft crystal's coefficients, or those whose electrons' and atoms' parts largely cancel, can be much further off."}, "notes": ["The coefficients are the independent ones of one domain, in Voigt's notation, with x along a and y in the plane of a and b. e is for a held strain, and d for a free crystal.", "The values leave out spin–orbit coupling.", "The remaining notes are on the crystal's structure and ground state.", "The gap in r²SCAN+rVV10 is typically 20 to 30% too narrow, by our tests.", "With spin–orbit coupling a gap in r²SCAN+rVV10 is usually too narrow, so it needn't be nearer the real one than the gap without."], "caution": "Some of these results are doubtful; see the notes after them.", "values": {"largest_longitudinal_e_C_per_m2": 0.07, "largest_longitudinal_d_pC_per_N": 1.7, "largest_shear_d_pC_per_N": 2.9, "size_of_hydrostatic_d_pC_per_N": 0.0, "largest_longitudinal_g_mV_m_per_N": 18.2, "largest_thickness_coupling_k2_percent": 0.1, "largest_shear_thickness_coupling_k2_percent": 0.2, "largest_clamped_film_e31f_C_per_m2": 0.07, "largest_harvesting_figure_GPa": 0.0, "e_C_per_m2": {"e14": 0.06}, "d_pC_per_N": {"d14": 2.9}, "elastic_constants_GPa": {"C11": 57.7, "C12": 38.7, "C44": 21.8}}, "structure": {"cell": {"a": 6.406}, "sites": [["Cd", "3c", 0, 0.5, 0.5], ["Zn", "1a", 0, 0, 0], ["Te", "4e", 0.2393, 0.2393, 0.2393]], "relaxed_in": "r²SCAN+rVV10", "starting_structure": "an ordered model of a disordered alloy, made by putting other elements into a structure from the Materials Project or the Crystallography Open Database and relaxing it with the learned potential PET-OMat"}, "ground_state": {"method": "r²SCAN+rVV10", "program": "dft", "energy_above_hull_meV_per_atom": 8, "magnetic_order": "none"}, "notes_on_the_results": {"notes": ["The longitudinal e is largest in size along [111], at +0.07 C/m². Of that, −0.72 comes from the electrons with the atoms held, and +0.79 from the atoms' shifts, to which the vibration at 144 cm⁻¹ (55% Te and 45% Cd, by kinetic energy) gives +0.44.", "A plate's most nearly longitudinal thickness vibration has a coupling k² of up to 0.1%, with the plate's normal along [111]. Along it, the static permittivity with the cell held is 10.5, and the stiffness against stretching is 74 GPa. A shear thickness vibration's k² is up to 0.2%, with the normal along [110]. Its motion is along (x, y, z) = (0.00, 0.00, 1.00), with an e of 0.06 C/m² in size and a stiffness at zero field of 21.8 GPa. The static permittivity along that normal is 10.5.", "In a film that its substrate holds in the plane, the transverse coefficient e₃₁,f, which is the charge on its faces for a stretch in the plane, is up to 0.07 C/m² in size, with the film's normal along [111]. With that normal, e₃₁,f is −0.07 C/m² for any stretch in the plane. Of the −0.07, +0.66 comes from the electrons with the atoms held, and −0.73 from the atoms' shifts, to which the vibration at 144 cm⁻¹ (55% Te and 45% Cd, by kinetic energy) gives −0.40. The harvesting figure e₃₁,f²/ε is under 0.1 GPa.", "In size, the largest longitudinal d is 1.7 pC/N, along [111]. The largest voltage coefficient g of a plate with electrodes on its faces, which is d over the free crystal's permittivity, both along its normal, is 18.2 mV m/N, along [111]. The largest shear coefficient of any cut is 2.9 pC/N in size, with the field along [001], and the shear in the plane normal to the field. The crystal isn't polar, so an equal pressure on all sides gives no polarisation.", "No total e here reaches 0.1 C/m², and two programs' values can differ by 0.02 C/m², so e and the figures that follow from it are rough."]}, "run_times": {"this_property": ["r²SCAN+rVV10 finite-difference Γ-point phonons with their ground state (8 atoms, 5×5×5 k-mesh): 32 s on 16 vCPUs (AMD EPYC).", "r²SCAN DFPT permittivity and Born charges with their ground state (8 atoms, 5×5×5 k-mesh, 7×7×7 k-mesh for the density and further k-points of its own for the field's response): 44 s on 16 vCPUs (AMD EPYC).", "r²SCAN+rVV10 single point with Berry-phase polarisation, 3 runs (8 atoms, 5×5×5 k-mesh): 31 to 55 s each on 4 vCPUs (AMD EPYC), summing to 2.3 min.", "Together these used 30 vCPU-minutes."]}}